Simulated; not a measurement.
{"formula": "LiVOsSi", "space_group": "F-43m", "property": "effective masses", "method": {"name": "r²SCAN without spin–orbit coupling or phonons, as the bare bands' conductivity masses, averaged over each edge's carriers at 300 K", "program": "The DFT code and BoltzTraP2 26.3.1", "known_error": "We have no test on the edges of a gap that may lie between d levels, whose masses depend strongly on the functional."}, "notes": ["The distance to the next band is the least at one k-point, among the states within 0.1 eV of the edge.", "Spin–orbit coupling on its heavy atoms can change the masses markedly.", "Spin–orbit coupling splits a degenerate valence top, and in our tests on nine cubic crystals made the holes' density-of-states mass 1.8 times lighter.", "Coordinates of k are in the reciprocal axes of the conventional cell.", "The remaining notes are on the crystal's structure and ground state.", "In an intermetallic compound, boride, carbide or silicide of a transition metal, the gap in r²SCAN can be too wide as well as too narrow."], "caution": "Some of these results are doubtful; see the notes after them.", "values": {"electron_mass_mₑ": 0.54, "electron_density_of_states_mass_mₑ": 1.1, "effective_density_of_conduction_states_at_300_K_per_cm3": 2.9e+19, "conduction_bottom_at": "X", "distance_to_the_next_conduction_band_eV": 1.08, "hole_mass_mₑ": 0.65, "hole_density_of_states_mass_mₑ": 2.7, "effective_density_of_valence_states_at_300_K_per_cm3": 1.1e+20, "valence_top_at": "L", "distance_to_the_next_valence_band_eV": 0.0}, "structure": {"cell": {"a": 5.847}, "sites": [["Li", "4a", 0, 0, 0], ["V", "4c", 0.25, 0.25, 0.25], ["Os", "4b", 0.5, 0.5, 0.5], ["Si", "4d", 0.75, 0.75, 0.75]], "relaxed_in": "r²SCAN", "starting_structure": "a calculated one from the Open Quantum Materials Database"}, "ground_state": {"method": "r²SCAN", "program": "dft", "energy_above_hull_meV_per_atom": 0, "magnetic_order": "none"}, "notes_on_the_results": {"notes": ["Two bands meet at the valence top, to within 5 meV.", "HSE06 puts the conduction bottom near k = (0.6, 0.6, 0), so the electrons' masses may differ from these.", "The gap of these bands, 0.30 eV, is well under HSE06's with spin–orbit coupling, 0.71, but HSE06 can overstate the gaps of such compounds, so either may be the nearer."]}, "run_times": {"this_property": ["r²SCAN single point with band energies, 6 runs (4 atoms, 432 k-points): from 5 s (bands at 45 k-points) to 6 s (bands at 320 k-points) on 4 vCPUs (AMD EPYC), summing to 32 s.", "BoltzTraP2, band interpolation and Boltzmann transport (4 atoms, 3 bands, 520 irreducible k-points): 41 s on 4 vCPUs (AMD EPYC).", "Together these used 4.9 vCPU-minutes."]}}